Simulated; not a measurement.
{"formula": "La2MoTe3O12", "space_group": "Pnma", "property": "effective masses", "method": {"name": "r²SCAN without spin–orbit coupling or phonons, as the bare bands' conductivity masses, averaged over each edge's carriers at 300 K", "program": "The DFT code and BoltzTraP2 26.3.1"}, "notes": ["A carrier's mass is the harmonic mean over directions.", "The distance to the next band is the least at one k-point, among the states within 0.1 eV of the edge.", "Coordinates of k are in the reciprocal axes of the conventional cell.", "The remaining notes are on the crystal's structure and ground state.", "In a wide-gap oxide of Ti, V, Nb, Ta, Mo or W, the gap in r²SCAN is typically 0 to 15% below the measured edge of absorption, by our tests."], "caution": "Some of these results are doubtful; see the notes after them.", "structure": {"cell": {"a": 7.378, "b": 11.71, "c": 13.64}, "sites": [["La", "8d", 0.0944, 0.084, 0.1303], ["Mo", "4c", 0.3566, 0.25, 0.5952], ["Te", "4c", 0.0345, 0.25, 0.3801], ["Te", "8d", 0.1563, 0.5446, 0.3785], ["O", "4c", 0.0126, 0.25, 0.2433], ["O", "4c", 0.1215, 0.25, 0.5834], ["O", "4c", 0.2886, 0.25, 0.0873], ["O", "4c", 0.4503, 0.25, 0.4737], ["O", "8d", 0.0246, 0.5684, 0.6003], ["O", "8d", 0.0719, 0.6274, 0.1609], ["O", "8d", 0.1764, -0.0024, 0.9725], ["O", "8d", 0.2271, 0.5406, 0.7813]], "relaxed_in": "r²SCAN", "starting_structure": "a measured one from the Crystallography Open Database"}, "values": {"electron_mass_mₑ": 5.6, "electron_masses_by_direction_mₑ": {"along a": 3.6, "along b": 5.3, "along c": 15}, "electron_density_of_states_mass_mₑ": 6.1, "effective_density_of_conduction_states_at_300_K_per_cm3": 3.8e+20, "conduction_bottom_at": "near k = (0.09, 0, 0)", "distance_to_the_next_conduction_band_eV": 0.0, "hole_mass_mₑ": 9.3, "hole_masses_by_direction_mₑ": {"along a": 5.0, "along b": 11, "along c": 31}, "hole_density_of_states_mass_mₑ": 11, "effective_density_of_valence_states_at_300_K_per_cm3": 8.8e+20, "valence_top_at": "near k = (0, 0.33, 0)", "distance_to_the_next_valence_band_eV": 0.0}, "ground_state": {"method": "r²SCAN", "program": "dft", "energy_above_hull_meV_per_atom": 0, "magnetic_order": "none"}, "notes_on_the_results": {"notes": ["HSE06 puts the valence top at zone-boundary point k = (0, 0.5, 0.5), so the holes' masses may differ from these."], "on_the_method": {"known_error": "We have no test on bands as narrow as its electrons' and holes', whose masses depend strongly on the functional, and whose real carriers often hop as small polarons."}}, "run_times": {"this_property": ["r²SCAN single point with band energies, 8 runs (72 atoms, 12 k-points): from 15 s (bands at 2 k-points) to 5.9 min (bands at 160 k-points) on 16 vCPUs (AMD EPYC), summing to 22 min.", "BoltzTraP2, band interpolation and Boltzmann transport (72 atoms, 24 bands, 153 irreducible k-points): 4 s on 4 vCPUs (AMD EPYC).", "Together these used 6.0 vCPU-hours."]}}